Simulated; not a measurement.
{"formula": "Sr3PbBr8", "space_group": "C222", "property": "spin–orbit splittings at the band edges", "method": {"name": "r²SCAN with spin–orbit coupling", "program": "dft", "known_error": "In our tests on 11 semiconductors with no atom heavier than tellurium, r²SCAN's split-off energies were typically 5% under the measured ones (in Carrier and Wei, arXiv:cond-mat/0403409), while its gaps are usually too narrow, and its spin splittings have had only one test against measurement (Sakano et al., arXiv:1205.3005)."}, "notes": ["The bands, and so the gap, were made self-consistent with spin–orbit coupling, with no atom moved.", "Coordinates of k are in the reciprocal axes of the conventional cell.", "The remaining notes are on the crystal's structure and ground state.", "Without spin–orbit coupling, the gap in r²SCAN+rVV10 of a halide of Tl or Pb is typically about 10% too narrow.", "With spin–orbit coupling a gap in r²SCAN+rVV10 is usually too narrow, so it needn't be nearer the real one than the gap without."], "values": {"r²SCAN_gap_without_the_coupling_eV": 4.44, "r²SCAN_gap_with_the_coupling_eV": 3.64, "valence_top_at": "near k = (0.46, 0.04, 0.5)", "conduction_bottom_at": "near k = (0.25, 0, 0)", "valence_spin_splitting_meV": 4, "conduction_spin_splitting_meV": 38, "conduction_spin_splitting_coefficient_α_eV_Å": 0.16}, "structure": {"cell": {"a": 8.249, "b": 13.02, "c": 8.828}, "sites": [["Sr", "2a", 0, 0, 0], ["Sr", "4k", 0.25, 0.25, 0.7492], ["Pb", "2d", 0, 0, 0.5], ["Br", "4g", 0, 0.2328, 0], ["Br", "4h", 0, 0.2327, 0.5], ["Br", "8l", 0.2522, 0.0161, 0.7495]], "relaxed_in": "r²SCAN+rVV10", "starting_structure": "a calculated one from the Alexandria database"}, "ground_state": {"method": "r²SCAN+rVV10", "program": "dft", "energy_above_hull_meV_per_atom": 78, "magnetic_order": "none"}, "notes_on_the_results": {"notes": ["Without the coupling, the conduction edge at the zone-boundary point k = (0.5, 0.5, 0) has three levels within 656 meV. With it, the second pair of levels there lies 1.28 eV higher than the first, and the third 1.66 eV higher. The closest fit to one threefold level has a split-off energy of 1.39 eV. That doesn't count as a value, since levels so far apart may be unrelated, and fit by chance.", "Without the coupling, the valence edge isn't a threefold level that lies clear of the other bands, so it gets no split-off energy.", "Spins at the valence edge: the band's two branches lie 3.7 meV apart. The edge is a valley away from the k-points at which time reversal makes them meet, so it has no linear coefficient. Of such points the band comes nearest to the edge at the zone-boundary point k = (0.5, 0.5, 0.5), 9.0 meV lower, near which its branches part by 2αk, with α of 0.05 eV Å roughly along [1 0 0] and next to nothing across it.", "Spins at the conduction edge: the band's two branches lie 38 meV apart. The edge lies 0.190 Å⁻¹ from Γ, where time reversal makes them meet, and 13 meV lower than the band there. Near Γ they part by 2αk, with a linear coefficient α of 0.16 eV Å along [1 0 0], 0.14 along [0 0 1], and next to nothing at right angles to both. The spins turn the opposite way to k as k goes round the point, in Dresselhaus's pattern. Their component along any one axis makes up at most 80% of their squared length, with each direction of k weighted by its splitting squared. But the spin–orbit field that splits the branches keeps less to one axis than the spins do, since they follow it more fully along some axes than along others. The field's share, which is the largest α² over the sum of α² along α's three principal axes, is 59%, and counts as the overall share. Rashba's pattern makes up 0% of the spins' squared length, with the same weights."]}, "run_times": {"this_property": ["r²SCAN single point, 2 runs (12 atoms): 12 s (3×3×3 k-mesh) and 23 s (96 k-points) on 4 vCPUs (Intel Xeon).", "r²SCAN single point with band energies, 3 runs (12 atoms, 3×3×3 k-mesh): from 16 s (bands at 10 k-points) to 40 s (bands at 24 k-points) on 4 vCPUs (Intel Xeon), summing to 86 s.", "r²SCAN+SOC single point with band energies (12 atoms, 3×3×3 k-mesh, with a search for the band edges over many further k-points): 73 s on 16 vCPUs (Intel Xeon).", "Together these used 28 vCPU-minutes."]}}